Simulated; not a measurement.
{"material": "amorphous Sn₃₀Ga₂₇Zn₂₃In₂₀ oxide", "family": "amorphous oxide semiconductors", "design": {"base": "In", "second": "Zn", "second_percent": 23, "third": "Sn", "third_percent": 30, "fourth": "Ga", "fourth_percent": 27}, "nominal_atomic_percent": {"Ga": 10.65, "In": 7.89, "O": 60.55, "Sn": 11.83, "Zn": 9.07}, "method": "One cell of this glass, which learned potentials quenched from the melt and DFT then relaxed. One cell's values scatter about the glass's. Springs kept the hot anions from pairing. So fast a quench leaves more disorder than a real glass has, and the composition may really crystallise or unmix. VASP then calculated the cells in r²SCAN+rVV10 at one k-point, without spin. A cell counts as relaxed if no force is over 0.15 eV/Å. A learned potential proposes how the ions follow a strain or a field, and directions in which it slides are pinned. That can leave one cell's modulus a fifth too high. The moduli are Voigt's averages, an upper bound. Neighbours are counted within 1.32 times the cation's usual distance to its three nearest anions, and their means are over the cations. The mean bond length averages each kind of bond's median. The formation energy is from the elements' crystals and molecules, whose runs had their own cutoff and k-meshes, with no correction. The electrons' responses are plain r²SCAN's. ε∞ is from our DFT code, by perturbation theory on a 3×3×3 mesh, with the cells as VASP had relaxed them. The ions' part of κ is VASP's, with Born charges from a finite field at one k-point. The spectrum is VASP's, of independent electrons on a 3×3×3 mesh, with the empty bands raised by HSE06's shift. Tauc's line is fitted where α is 30,000 to 200,000 per cm, and no gap is given where it ends well below the cells' lowest transitions. The index is at 633 nm, from our DFT code's ε∞, with that spectrum's dispersion.", "check_against_measurements": {"summary": "Against measurements on dense films and bulk glasses of oxides and oxynitrides, this method's mean error, and its root-mean-square error in a change, were: density 1% low and 5% (45 cases); Young's modulus 18% low and 21% (29 cases); index 1% high and 3% (34 cases); dielectric constant κ 3% low and 37% (76 cases); Tauc gap 13% low and 23% (31 cases, and 1 with no value). Over amorphous materials of all sorts, they were 1% high and 2% for 50 bond lengths, and 1% high and 13% for 53 coordination numbers. No formation energy or thermal conductivity was compared. Those cases had ε∞ from VASP's finite field at one k-point, so the index and κ with our DFT code's ε∞ haven't been compared with measurements.", "properties": {"density": {"bar": "met", "least_change_taken_as_resolved": "12%"}, "Young's modulus": {"bar": "missed, with an error in a change of 21% (23% among films), against a bar of 11% and 64% for predicting no change", "least_change_taken_as_resolved": "26%"}, "refractive index": {"bar": "missed, with an error in a change of 4.1% among films, against a bar of 3.5% and 19% for predicting no change", "least_change_taken_as_resolved": "7%"}, "dielectric constant κ": {"bar": "missed, with an error in a change of 37% (45% among films), against a bar of 15% and 90% for predicting no change", "least_change_taken_as_resolved": "57%"}, "mean bond length": {"bar": "missed, with an error in a change of 2.7% among films, against a bar of 2% and 22% for predicting no change", "least_change_taken_as_resolved": "4%"}, "mean coordination number": {"bar": "missed, with an error in a change of 13% (15% among films), against a bar of 10% and 69% for predicting no change", "least_change_taken_as_resolved": "17%"}}}, "atoms_in_the_cell": {"Ga": 10, "In": 8, "O": 60, "Sn": 12, "Zn": 9}, "density_g_per_cm3": 6.16, "youngs_modulus_gpa": 118.268, "mean_coordination": 5.103, "mean_bond_length_angstrom": 2.032, "formation_energy_ev_per_atom": -1.791, "static_dielectric_constant": 14.126, "refractive_index": 2.075, "bulk_modulus_gpa": 119.775, "shear_modulus_gpa": 44.281, "electronic_dielectric_constant": 4.118, "hse06_gap_between_levels_at_gamma_ev": 2.559, "failures": [], "structure_from_the_learned_potential": {"cubic_cell_side_angstrom": 10.748, "positions_angstrom": {"Ga": [[5.467, 6.959, 1.329], [8.239, 10.169, 0.29], [0.501, 3.849, 10.057], [10.506, 9.442, 2.94], [0.577, 5.269, 2.201], [6.656, 3.788, 3.626], [0.673, 10.252, 5.772], [2.343, 8.569, 1.817], [6.019, 4.572, 10.157], [6.105, 8.047, 6.313]], "In": [[8.253, 6.936, 3.24], [7.101, 7.701, 9.292], [3.344, 4.113, 2.562], [0.812, 0.41, 10.723], [7.859, 0.525, 3.442], [2.692, 7.386, 4.571], [7.046, 5.319, 6.624], [2.39, 1.67, 8.063]], "O": [[6.748, 2.114, 2.887], [7.128, 1.087, 7.869], [4.292, 4.753, 9.498], [4.803, 0.827, 10.179], [1.352, 2.227, 9.735], [0.514, 0.107, 4.008], [5.909, 6.788, 7.714], [9.536, 3.201, 10.508], [1.829, 10.417, 9.039], [3.896, 7.992, 2.746], [7.696, 5.017, 2.755], [7.445, 7.012, 5.383], [4.406, 7.832, 0.048], [9.767, 9.816, 6.55], [1.873, 0.721, 6.321], [6.519, 7.868, 2.535], [8.969, 10.34, 2.043], [2.794, 6.793, 8.647], [9.246, 1.717, 4.537], [2.258, 2.561, 3.78], [8.905, 4.758, 7.283], [1.63, 4.661, 0.622], [1.773, 7.259, 0.639], [5.264, 4.312, 6.852], [10.067, 6.618, 2.008], [4.449, 1.237, 7.407], [10.252, 3.772, 2.474], [3.981, 2.244, 1.748], [5.788, 10.504, 1.944], [9.557, 0.145, 9.745], [8.741, 8.407, 10.599], [9.621, 1.975, 7.613], [2.923, 10.242, 1.246], [0.131, 6.457, 6.334], [3.863, 10.685, 4.114], [0.766, 4.657, 8.323], [9.372, 8.471, 4.055], [1.358, 8.438, 3.368], [3.03, 5.845, 5.927], [7.562, 1.185, 0.171], [10.027, 5.799, 10.163], [6.533, 9.56, 10.06], [2.654, 3.364, 6.802], [4.108, 9.382, 7.748], [6.815, 10.134, 4.771], [6.779, 9.328, 7.421], [1.0, 1.382, 1.825], [8.736, 7.572, 7.89], [0.145, 3.636, 5.244], [1.826, 8.779, 6.211], [1.938, 5.475, 3.407], [0.38, 8.037, 8.964], [4.3, 5.513, 1.369], [4.691, 8.315, 5.218], [0.396, 9.329, 1.111], [6.472, 3.575, 0.847], [7.414, 3.634, 5.343], [4.901, 4.166, 3.95], [6.675, 6.229, 10.716], [6.982, 3.52, 8.923]], "Sn": [[9.176, 3.098, 6.092], [5.31, 9.297, 3.533], [10.122, 6.148, 8.206], [10.515, 7.567, 0.255], [2.814, 0.91, 2.696], [5.559, 10.616, 8.536], [1.363, 4.808, 6.35], [0.243, 2.247, 3.564], [3.142, 6.07, 10.532], [5.799, 1.695, 1.061], [8.452, 2.03, 9.258], [2.257, 8.658, 8.21]], "Zn": [[4.162, 5.722, 7.695], [3.596, 10.509, 6.06], [9.371, 7.855, 5.89], [3.986, 3.746, 5.519], [8.532, 3.986, 1.278], [4.699, 9.744, 0.392], [5.743, 2.667, 7.664], [9.769, 9.401, 8.489], [7.934, 10.586, 6.475]]}}, "structure_relaxed_by_dft": {"cubic_cell_side_angstrom": 10.734, "positions_angstrom": {"Ga": [[5.455, 6.959, 1.326], [8.221, 10.159, 0.29], [0.501, 3.849, 10.05], [10.485, 9.436, 2.935], [0.569, 5.272, 2.21], [6.639, 3.784, 3.628], [0.675, 10.233, 5.764], [2.323, 8.569, 1.814], [6.014, 4.566, 10.135], [6.091, 8.03, 6.297]], "In": [[8.233, 6.931, 3.245], [7.08, 7.694, 9.275], [3.327, 4.112, 2.542], [0.811, 0.421, 10.709], [7.848, 0.521, 3.443], [2.688, 7.366, 4.564], [7.043, 5.303, 6.636], [2.41, 1.662, 8.071]], "O": [[6.732, 2.105, 2.888], [7.143, 1.086, 7.851], [4.28, 4.738, 9.478], [4.796, 0.845, 10.149], [1.377, 2.231, 9.739], [0.527, 0.12, 3.999], [5.892, 6.77, 7.709], [9.528, 3.186, 10.509], [1.864, 10.396, 9.055], [3.892, 7.984, 2.723], [7.681, 5.019, 2.757], [7.433, 6.983, 5.37], [4.394, 7.823, 0.018], [9.753, 9.808, 6.547], [1.876, 0.714, 6.333], [6.515, 7.876, 2.528], [8.96, 10.34, 2.035], [2.773, 6.776, 8.632], [9.231, 1.699, 4.551], [2.259, 2.573, 3.786], [8.908, 4.749, 7.287], [1.64, 4.647, 0.641], [1.765, 7.24, 0.647], [5.26, 4.295, 6.826], [10.045, 6.626, 2.016], [4.457, 1.23, 7.377], [10.234, 3.763, 2.474], [3.965, 2.244, 1.727], [5.774, 10.495, 1.931], [9.548, 0.148, 9.731], [8.724, 8.39, 10.58], [9.657, 1.99, 7.633], [2.909, 10.243, 1.24], [0.134, 6.445, 6.312], [3.855, 10.674, 4.096], [0.786, 4.657, 8.312], [9.33, 8.488, 4.054], [1.351, 8.437, 3.384], [3.032, 5.839, 5.927], [7.546, 1.193, 0.166], [10.032, 5.776, 10.157], [6.521, 9.554, 10.047], [2.645, 3.343, 6.796], [4.116, 9.361, 7.737], [6.785, 10.123, 4.772], [6.778, 9.306, 7.413], [0.988, 1.39, 1.826], [8.724, 7.55, 7.879], [0.138, 3.634, 5.237], [1.819, 8.75, 6.206], [1.935, 5.482, 3.421], [0.383, 8.024, 8.952], [4.289, 5.509, 1.359], [4.671, 8.297, 5.199], [0.395, 9.321, 1.105], [6.457, 3.576, 0.853], [7.411, 3.623, 5.344], [4.878, 4.162, 3.935], [6.669, 6.226, 10.699], [6.989, 3.524, 8.899]], "Sn": [[9.167, 3.08, 6.103], [5.298, 9.289, 3.52], [10.127, 6.143, 8.196], [10.497, 7.557, 0.252], [2.804, 0.921, 2.692], [5.56, 10.606, 8.515], [1.369, 4.795, 6.338], [0.243, 2.249, 3.573], [3.131, 6.059, 10.511], [5.789, 1.696, 1.058], [8.453, 2.028, 9.25], [2.266, 8.649, 8.198]], "Zn": [[4.149, 5.696, 7.678], [3.599, 10.498, 6.041], [9.365, 7.84, 5.881], [3.973, 3.713, 5.503], [8.51, 3.968, 1.29], [4.67, 9.739, 0.371], [5.751, 2.658, 7.636], [9.742, 9.38, 8.481], [7.925, 10.565, 6.451]]}}, "run_times": ["r²SCAN response to a field in our DFT code, 4 runs (96 to 99 atoms): 26 to 34 s each on one H100."]}